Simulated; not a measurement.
{"material": "AlN with Hf on 2.08% of the cation sites and C on 2.08% of the anion sites, stress-free", "series": ["AlN with 1 X on cation sites and 1 C on anion sites, in a cell of 48 formula units, stress-free: the element X changes", "Wurtzites with 1 Hf on cation sites and 1 C on anion sites, in a cell of 48 formula units, stress-free: the host changes", "AlN with n Hf on cation sites and n C on anion sites, in a cell of 48 formula units, stress-free: the number n changes"], "method": "Plane-wave PAW DFT in our DFT code, with static nuclei, in a neutral periodic cell of 48 formula units, Al47HfCN47. Structures were searched with the learned potential PET-MAD, which also proposed the steps, and relaxed on r²SCAN+rVV10's forces at the k-point (¼, ¼, ¼). Values in r²SCAN, PBEsol and LDA are each relaxed again in that functional, on its own lattice, and HSE06's are single points on the r²SCAN+rVV10 structures. Energies, gaps and charges are taken on four k-points that include Γ, after a search for lower electronic states, which also tries spin in the main method, and in the others if the gap is narrow. A gap is between the last filled and the first empty level there, a defect's included. The smooth cutoff is centred at 570 eV, or 510 eV in HSE06. The cell's size and c/a are free, and it keeps its hexagonal shape. The cations are in one fixed quasi-random arrangement. Coordinations are Hoppe's effective ones, with their weighted bond lengths. The dopants' and vacancies' sites aren't searched again in the reversed state, so it can differ in energy. Uniform reversal is a climbing elastic band on which the columns of atoms along c are held in step. The atoms are otherwise free. A barrier is its top over the starting state. That top wasn't tested for a second unstable direction, so a lower way may lie beside it. The polarisation is half the charge that a reversal moves along c, by Berry phases. Those phases, and the images' and the reversed state's energies, are at (¼, ¼, ¼). The steepest slope is the field along c at which the band's own path would run downhill throughout. Nothing is relaxed in a field, so it only estimates the intrinsic coercive field. Real films switch by nuclei and moving walls, at lower fields. The free path holds no atoms, and its barrier depends on the cell's size. It was searched with PET-MAD, on which its way between the saddles rests. The other methods have only the saddle that is highest in the main one.", "known_errors": ["The checks against measurements give mean differences, for r²SCAN+rVV10 unless another method is named. Our marks were set beforehand. A value's is in brackets, and changes between compositions or stresses have to be within 50% of their size, with 80% going the right way.", "The polarisation, against the remanent one of AlScN, AlBN, AlYN, AlGdN, GaScN and ZnMgO films: 7% off on 15 values (mark 10%); the changes are 37% off; 6 of 6 go the right way. This met our marks.", "The steepest slope of a uniform reversal's energy against its polarisation, in stress-free cells, against alloy films' coercive fields: 4.0 times as large on 9 values (mark 50%). This missed our marks. In clamped AlScN it's 6 times. Films switch by nuclei and moving walls.", "That slope's relative changes, against those of coercive fields: the changes are 39% off; 12 of 14 go the right way. This met our marks.", "Barriers have no measured values. Other dopants weren't checked, nor the effects of vacancies.", "VASP's r²SCAN+rVV10 differs by 1% on 6 barriers (of 228 meV per formula unit on average).", "In undoped crystals, on 24 barriers (of 409 meV per formula unit on average), the differences from the RPA are 3% for r²SCAN+rVV10, 4% for r²SCAN, 8% for PBEsol, 4% for LDA and 2% for HSE06.", "The free path is searched twice, the second time harder, and the lower sound one is kept. ", "Our DFT code warns that the Berry phases' mesh is coarse, but 2×2×4 k-points changed 7 polarisations by 0.2% at most.", "Another quasi-random arrangement of the dopants changed 12 uniform barriers by 4% on average, and 19 meV per formula unit at most."], "starting_state": {"r²SCAN+rVV10": {"a_A": 3.121, "c_A": 4.966, "c_over_a": 1.591, "mean_u": 0.384, "least_and_most_buckling_of_a_column_A": [0.4, 0.59], "volume_per_cation_site_A3": 20.95, "by_element": {"Al": {"coordination": 4.0, "bond_A": 1.893, "bader_charge_e": 2.5}, "Hf": {"coordination": 4.1, "bond_A": 2.068, "bader_charge_e": 2.36}, "N": {"coordination": 4.0, "bond_A": 1.894, "bader_charge_e": -2.48}, "C": {"coordination": 4.0, "bond_A": 1.947, "bader_charge_e": -3.04}}}, "gap_eV": {"r²SCAN+rVV10": 4.32, "HSE06": 5.1}}, "uniform_reversal": {"by the layered hexagonal structure": {"motion": "Each buckled layer flattens, and buckles the other way.", "barrier_meV_per_formula_unit": {"r²SCAN+rVV10": 216.0, "r²SCAN": 224.5, "PBEsol": 183.7, "LDA": 183.1, "HSE06": 213.6}, "polarisation_uC_per_cm2": {"r²SCAN+rVV10": 132.3, "r²SCAN": 132.1, "PBEsol": 131.1, "LDA": 133.2}, "steepest_slope_as_a_field_there_and_back_MV_per_cm": {"r²SCAN+rVV10": [30.1, 29.3], "r²SCAN": [31.1, 30.3], "PBEsol": [26.3, 25.5], "LDA": [26.6, 25.9]}, "reversed_state's_energy_meV_per_formula_unit": {"r²SCAN+rVV10": 3.7, "r²SCAN": 3.6, "PBEsol": 3.4, "LDA": 3.4}, "r²SCAN+rVV10": {"anions'_mean_travel_against_the_cations_A": 1.158, "effective_charge_of_an_anion_over_that_travel_e": -2.99, "images": {"charge_switched_uC_per_cm2": [0.0, 8.7, 20.1, 38.1, 63.9, 97.2, 135.1, 165.8, 199.3, 225.5, 244.0, 256.3, 264.6], "energy_meV_per_formula_unit": [0.0, 17.8, 61.3, 128.0, 191.4, 216.1, 208.4, 212.9, 191.3, 132.0, 66.6, 20.8, 3.7], "largest_force_left_eV_per_A": 0.07}}, "top": {"r²SCAN+rVV10": {"a_A": 3.275, "c_A": 4.269, "c_over_a": 1.304, "mean_u": 0.4716, "least_and_most_buckling_of_a_column_A": [0.06, 0.13], "volume_per_cation_site_A3": 19.83, "by_element": {"Al": {"coordination": 4.3, "bond_A": 1.93, "bader_charge_e": 2.52}, "Hf": {"coordination": 4.9, "bond_A": 2.087, "bader_charge_e": 2.32}, "N": {"coordination": 4.3, "bond_A": 1.931, "bader_charge_e": -2.51}, "C": {"coordination": 4.8, "bond_A": 1.979, "bader_charge_e": -2.96}}}, "gap_eV": {"r²SCAN+rVV10": 3.77, "HSE06": 4.48}}}}, "lowest_free_path_found": {"search": "PET-MAD relaxed 10 paths, towards 1 reversed state. The one that was kept, by its r²SCAN+rVV10 top, began as the route by the layered hexagonal structure, taken by single columns. It has 22 high summits in PET-MAD, of which r²SCAN+rVV10 refined 1.", "barrier_meV_per_formula_unit": {"r²SCAN+rVV10": 85.6, "r²SCAN": 82.4, "PBEsol": 83.6, "LDA": 86.7, "HSE06": 82.8}, "r²SCAN+rVV10": {"barrier_eV_per_cell": 4.11, "barrier_over_the_lowest_uniform_one": 0.4, "columns_at_the_top": {"under a fifth of the way": 10, "on their way": 1, "over four fifths of the way": 13}}, "top": {"r²SCAN+rVV10": {"a_A": 3.132, "c_A": 5.02, "c_over_a": 1.603, "mean_u": 0.5178, "least_and_most_buckling_of_a_column_A": [-0.62, 0.63], "volume_per_cation_site_A3": 21.32, "by_element": {"Al": {"coordination": 3.9, "bond_A": 1.888, "bader_charge_e": 2.5}, "Hf": {"coordination": 4.3, "bond_A": 2.1, "bader_charge_e": 2.36}, "N": {"coordination": 3.9, "bond_A": 1.888, "bader_charge_e": -2.49}, "C": {"coordination": 4.2, "bond_A": 1.985, "bader_charge_e": -2.99}}}, "gap_eV": {"r²SCAN+rVV10": 4.11, "HSE06": 4.84}}}, "changes": {"from": "AlN, stress-free", "the barrier to uniform reversal by the layered hexagonal structure, in meV per formula unit": {"r²SCAN+rVV10": -10.2, "r²SCAN": -10.3, "PBEsol": -10.8, "LDA": -11.0, "HSE06": -10.0, "methods_agree_on_the_sign": "yes"}, "the barrier on the lowest free path found, in meV per formula unit": {"r²SCAN+rVV10": -9.4, "r²SCAN": -9.0, "PBEsol": -8.9, "LDA": -9.3, "HSE06": -9.2, "methods_agree_on_the_sign": "yes"}, "the polarisation that reverses by the layered hexagonal structure, in μC/cm²": {"r²SCAN+rVV10": -2.7, "r²SCAN": -2.6, "PBEsol": -2.7, "LDA": -2.8, "methods_agree_on_the_sign": "yes"}}, "r²SCAN+rVV10_structure_at_the_top_by_the_layered_hexagonal_structure": {"cell_A": [[9.825, 0.0, 0.0], [0.0, 11.345, 0.0], [0.0, 0.0, 8.539]], "fractional_positions": {"Al": "0.9987 0.0002 0.9776; 0.1655 0.2522 0.9779; 0.0011 0.1662 0.2272; 0.1658 0.4188 0.2278; 0.9959 0.0000 0.4794; 0.1639 0.2550 0.4790; 0.9998 0.1671 0.7292; 0.1663 0.4184 0.7288; 0.9989 0.4996 0.9777; 0.1655 0.7479 0.9777; 0.9984 0.6653 0.2278; 0.1618 0.9137 0.2219; 0.9981 0.4996 0.4790; 0.1635 0.7454 0.4791; 0.9987 0.6657 0.7289; 0.1637 0.9147 0.7337; 0.3334 0.0003 0.9819; 0.5012 0.2522 0.9779; 0.3333 0.1726 0.2222; 0.5008 0.4188 0.2278; 0.5027 0.2550 0.4790; 0.3333 0.1707 0.7335; 0.5003 0.4184 0.7288; 0.3333 0.5005 0.9791; 0.5012 0.7479 0.9777; 0.3333 0.6677 0.2274; 0.5049 0.9137 0.2220; 0.3333 0.5009 0.4774; 0.5032 0.7454 0.4792; 0.3333 0.6664 0.7291; 0.5030 0.9147 0.7337; 0.6680 0.0002 0.9775; 0.8333 0.2493 0.9800; 0.6656 0.1662 0.2272; 0.8333 0.4156 0.2278; 0.6707 0.0000 0.4794; 0.8333 0.2490 0.4766; 0.6669 0.1671 0.7292; 0.8333 0.4151 0.7287; 0.6678 0.4996 0.9777; 0.8333 0.7499 0.9781; 0.6682 0.6653 0.2278; 0.8333 0.9161 0.2275; 0.6685 0.4995 0.4790; 0.8333 0.7498 0.4784; 0.6680 0.6657 0.7289; 0.8333 0.9163 0.7292", "Hf": "0.3333 0.0004 0.4656", "N": "0.9977 0.9998 0.2126; 0.1651 0.2534 0.2129; 0.0011 0.1663 0.4632; 0.1653 0.4199 0.4640; 0.9990 0.0008 0.7149; 0.1650 0.2518 0.7145; 0.0000 0.1669 0.9645; 0.1665 0.4186 0.9636; 0.9985 0.4996 0.2129; 0.1644 0.7472 0.2129; 0.9977 0.6645 0.4641; 0.1535 0.9093 0.4661; 0.9987 0.4995 0.7146; 0.1660 0.7479 0.7146; 0.9985 0.6657 0.9634; 0.1634 0.9145 0.9615; 0.5015 0.2534 0.2129; 0.3333 0.1813 0.4662; 0.5013 0.4199 0.4640; 0.3333 0.0004 0.7209; 0.5017 0.2518 0.7146; 0.3333 0.1709 0.9614; 0.5001 0.4186 0.9636; 0.3333 0.5008 0.2146; 0.5023 0.7472 0.2129; 0.3333 0.6677 0.4634; 0.5132 0.9093 0.4662; 0.3333 0.5004 0.7131; 0.5007 0.7478 0.7146; 0.3333 0.6667 0.9642; 0.5032 0.9145 0.9614; 0.6690 0.9998 0.2126; 0.8333 0.2489 0.2150; 0.6656 0.1663 0.4632; 0.8333 0.4152 0.4637; 0.6677 0.0008 0.7149; 0.8333 0.2491 0.7127; 0.6667 0.1669 0.9644; 0.8333 0.4151 0.9639; 0.6681 0.4996 0.2129; 0.8333 0.7499 0.2139; 0.6690 0.6645 0.4641; 0.8333 0.9160 0.4643; 0.6680 0.4994 0.7146; 0.8333 0.7501 0.7137; 0.6681 0.6657 0.9634; 0.8333 0.9160 0.9631", "C": "0.3333 0.0004 0.2125"}}, "run_times": ["one route's r²SCAN+rVV10 relaxations and elastic bands in our DFT code, with starts and steps from PET-MAD (96 atoms): 502 s on 8 vCPUs (AMD EPYC 9755).", "a search for paths with PET-MAD, and its r²SCAN+rVV10 saddles in our DFT code, 2 runs (96 atoms): 1,955 to 5,307 s each on 16 vCPUs (Intel Xeon 6975P-C).", "r²SCAN+rVV10 single points in our DFT code, with a search for lower electronic states and Bader charges (96 atoms): 466 s on 8 vCPUs (AMD EPYC 9755).", "the phases, bands and saddle relaxed again in r²SCAN, in our DFT code, with steps from PET-MAD (96 atoms): 364 s on 8 vCPUs (AMD EPYC 9755).", "r²SCAN single points in our DFT code, with a search for lower electronic states (96 atoms): 189 s on 8 vCPUs (AMD EPYC 9755).", "the phases, bands and saddle relaxed again in PBEsol, in our DFT code, with steps from PET-MAD (96 atoms): 252 s on 8 vCPUs (AMD EPYC 9755).", "PBEsol single points in our DFT code, with a search for lower electronic states (96 atoms): 56 s on 8 vCPUs (AMD EPYC 9755).", "the phases, bands and saddle relaxed again in LDA, in our DFT code, with steps from PET-MAD (96 atoms): 234 s on 8 vCPUs (AMD EPYC 9755).", "LDA single points in our DFT code, with a search for lower electronic states (96 atoms): 54 s on 8 vCPUs (AMD EPYC 9755).", "HSE06 single points in our DFT code, with a search for lower electronic states (96 atoms): 33 s on one H100.", "r²SCAN+rVV10 single points in our DFT code, with a search for lower electronic states and Berry phases (96 atoms): 390 s on 8 vCPUs (AMD EPYC 9755).", "r²SCAN single points in our DFT code, with a search for lower electronic states and Berry phases (96 atoms): 337 s on 8 vCPUs (AMD EPYC 9755).", "PBEsol single points in our DFT code, with a search for lower electronic states and Berry phases (96 atoms): 97 s on 8 vCPUs (AMD EPYC 9755).", "LDA single points in our DFT code, with a search for lower electronic states and Berry phases (96 atoms): 73 s on 8 vCPUs (AMD EPYC 9755)."]}